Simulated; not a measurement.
{"formula": "ZnNi2O3(O2)", "space_group": "C2/m", "property": "band gap", "method": {"name": "HSE06, without phonons or spin–orbit coupling", "program": "dft", "known_error": "In our tests HSE06 left no gap in two magnets that are measured to have one of about 1 eV or more."}, "notes": ["The calculation keeps the crystal's symmetry, so it could miss a gap that needs orbitals or charges to order, or atoms to pair.", "The remaining notes are on the crystal's structure and ground state.", "The crystal's O₂ or O₃ groups have unpaired electrons, which r²SCAN+U spreads into a band. The superoxides of K, Rb and Cs are really insulators (Kováčik et al., 2012, arXiv:1206.1423), and this crystal may well be one too.", "r²SCAN+U can choose the wrong magnetic order, or give one to a crystal that really has none."], "caution": "The crystal's structure or ground state is in some doubt; see the notes after the results.", "structure": {"cell": {"a": 10.781, "b": 3.811, "c": 10.431, "beta": 105.19}, "sites": [["Zn", "4i", 0.0955, 0, 0.2144], ["Ni", "4i", 0.2573, 0, 0.6006], ["Ni", "4i", 0.2656, 0, 0.9083], ["O", "4i", 0.0902, 0, 0.6461], ["O", "4i", 0.0938, 0, 0.7738], ["O", "4i", 0.1991, 0, 0.0634], ["O", "4i", 0.212, 0, 0.4089], ["O", "4i", 0.3659, 0, 0.7822]], "relaxed_in": "r²SCAN+U (U = 2.4 eV on Ni)", "starting_structure": "a calculated one from the Alexandria database"}, "values": {"band_gap_eV": 0.0, "sizes_of_the_largest_moments_within_atomic_spheres_μB": {"Ni": 1.42, "O": 0.42}}, "ground_state": {"method": "r²SCAN+U", "program": "dft", "energy_above_hull_meV_per_atom": 217, "band_gap_eV": 0.0, "magnetic_order": "antiferromagnetic", "kind_of_order_is_decided_in_this_method": false}, "notes_on_the_results": {"notes": ["The remaining notes are on the crystal's structure and ground state.", "The magnetic order is undecided, since the lowest states are too close to rank with confidence."]}, "run_times": {"this_property": ["HSE06 single point with band energies, 2 runs (32 atoms, 48 k-points, bands at 8 k-points, spin-polarised): 17 to 25 min each on 32 vCPUs.", "PBEsol+U single point, 2 runs (32 atoms, 8 k-points, spin-polarised): 10 to 13 s each on 4 vCPUs (AMD EPYC).", "PBEsol+U search for the lowest filling of the orbitals (32 atoms, 8 k-points, spin-polarised, light settings): 2.6 min on 4 vCPUs (AMD EPYC).", "Together these used 23 vCPU-hours."]}}